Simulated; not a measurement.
{"title": "Diffusion of Ga through hexagonal VN, by V vacancies", "series": ["Ga in conducting nitrides, on a metal's site", "Guests in hexagonal VN, on the V site"], "method": "Plane-wave PAW DFT in our DFT code, in a neutral periodic cell of the ideal crystal, of fixed size, at 0 K, with no zero-point energy or spin–orbit coupling. The learned potential PET-OMat-S 1.0 proposed starting structures, and gives none of the values. r²SCAN relaxed them with quicker settings: a 2×2×2 k-mesh, a smearing of 0.2 eV, coarser grids, larger cores for a host's late metals, and plane waves that fade out around 390 eV. r²SCAN's energies are single points at those structures, on a 6×6×6 mesh (interpolated from a coarser one) with that cutoff at 510 eV and a search for lower electronic and magnetic states, and are extrapolated from a smearing of 0.1 eV to none. PBEsol, RPBE and optB86b-vdW gave single points on the coarse mesh, with spin only where r²SCAN has moments and with those structures stretched to each one's own lattice, and take r²SCAN's correction for the mesh.", "search": "The potential found 8 forms and tried 29 paths between them. r²SCAN then made 7 relaxations, screened the saddles that could matter by single points, and made 5 climbing-image elastic bands, from bent starts. No saddle's vibrations were calculated. The search allows one vacancy, within 4.8 Å of the guest, and at most one host atom on a wrong site, so it leaves out clusters of vacancies. This is diffusion through the perfect lattice, while in a real film grain boundaries are often much faster.", "definitions": "The migration barrier is the highest saddle of the lowest path found on which the guest can travel without end, over the defect's lowest form. The pair has to travel as a whole, so the vacancy must also get round the guest, or leave it and come back. A binding energy is positive where the two attract. The activation energies are the highest saddle over the lone guest on its site, with and without the cost of making the vacancy, and hold at low temperature while few guests are paired. But where a vacancy costs less than the binding energy, most guests on these sites are paired in equilibrium, so the one with equilibrium vacancies counts from the pair, and equals the migration barrier. Clusters aren't allowed for. A guest that prefers another sort of site has to pay that difference too. A removed host atom goes to a reservoir at either of two limits. Each is where the host meets that pure element (body-centred cubic V; N₂ gas) or, if that comes first, where the other element's vacancies cost nothing. Each method has its own limits, which are named as in r²SCAN. These are outer bounds, which ignore antisites, the host's other compounds and any that the guest would form. A relaxation volume is by how much the defect would swell the crystal at a fixed shape (which the bulk modulus also assumes), and directions are on the conventional cell's three axes.", "known_errors": "Against measurements, the main method's activation energies with equilibrium vacancies, taken at a pure element's chemical potential or midway between the two and not at these records' narrower limits, were 51% off on average (2.25 eV, and at worst 101% too high, for Mo in MoSi₂) for 10 cases in TiC, ZrC, NbC, NiAl, MoSi₂, TiSi₂, CoSi₂ and TiN, and 9 were too high. That misses our mark for the values. The other functionals erred alike. The cell's size and the search's limits explain a part. The rest, which wasn't tested, is probably that real samples are off stoichiometry, and diffuse by clusters of defects or along boundaries. So diffusion in a real film may be many decades faster. The barrier wasn't checked apart from the other terms. In tests, a final mesh 1.6 times as dense moved 9 barriers by 0.01 eV on average (0.4% of their size, and 0.03 eV at most), and 21 vacancies' formation energies by 0.03 eV on average (1.4% of their size, and 0.13 eV at most). Cells of twice the size moved 14 barriers by 0.09 eV on average (3.0% of their size, and 0.39 eV at most), and 12 vacancies' formation energies by 0.07 eV on average (2.3% of their size, and 0.29 eV at most). VASP in our DFT code's place moved 7 barriers by 0.01 eV on average (0.3% of their size, and 0.02 eV at most), and 4 vacancies' formation energies by 0.01 eV on average (0.3% of their size, and 0.02 eV at most). The search can miss a lower path or form. Of 53 routes that a test searched again, twice as hard and with other potentials, 4 ended with a saddle or a resting form over 0.1 eV lower, and 2 with one that much higher, by up to 23% of the barrier. Binding energies are less sure in proportion. The denser mesh moved 7 of them by 0.03 eV on average (9% of their size, and 0.06 eV at most), and the larger cells moved 10 by 0.04 eV (10%, and 0.14 eV at most).", "doubts": ["Some of these results are doubtful; see the notes after them."], "host": {"name": "hexagonal VN", "structure": "WC type", "space_group": "P-6m2 (187)", "r²SCAN lattice constants, Å": [2.728, 2.728, 2.633], "r²SCAN bulk modulus, GPa": 359, "supercell": "128 sites, at least 10.53 Å from their images", "formation energy, eV per atom": {"r²SCAN": -1.35, "PBEsol": -1.38, "RPBE": -0.97, "optB86b-vdW": -1.37}, "r²SCAN mean Bader charges, e": {"V": 1.49, "N": -1.49}, "r²SCAN chemical potentials, in eV from the pure elements'": {"V-rich": {"V": 0.0, "N": -2.71}, "N-rich": {"V": -2.71, "N": 0.0}}}, "values": {"migration barrier, eV": {"r²SCAN": 2.55, "PBEsol": 2.75, "RPBE": 2.49, "optB86b-vdW": 2.64}, "vacancy's formation energy, eV": {"against pure V": {"r²SCAN": 4.66, "PBEsol": 4.79, "RPBE": 4.03, "optB86b-vdW": 4.69}, "V-rich": {"r²SCAN": 4.66, "PBEsol": 4.79, "RPBE": 4.03, "optB86b-vdW": 4.69}, "N-rich": {"r²SCAN": 1.95, "PBEsol": 2.03, "RPBE": 2.08, "optB86b-vdW": 1.96}}, "activation energy with equilibrium vacancies, eV": {"V-rich": {"r²SCAN": 6.57, "PBEsol": 7.01, "RPBE": 5.99, "optB86b-vdW": 6.79}, "N-rich": {"r²SCAN": 3.86, "PBEsol": 4.25, "RPBE": 4.04, "optB86b-vdW": 4.06}}, "binding energy of the lowest pair, eV": {"r²SCAN": 0.63, "PBEsol": 0.53, "RPBE": 0.53, "optB86b-vdW": 0.54}, "activation energy at a fixed concentration of vacancies, eV": {"r²SCAN": 1.92, "PBEsol": 2.21, "RPBE": 1.96, "optB86b-vdW": 2.1}, "r²SCAN binding energy of a pair 4.72 Å apart, partly with the quicker settings, eV": 0.07, "the path's highest hop that moves the guest": {"in which": "the guest moves 2.65 Å", "its top over the lowest pair, eV": {"r²SCAN": 0.92, "PBEsol": 1.01, "RPBE": 0.88, "optB86b-vdW": 0.94}}, "directions": "That barrier is for travel within the (0 0 1) plane or any equivalent. A vacancy that goes further than 4.8 Å from the guest wasn't tried, and might open more directions at that barrier.", "migration barrier in all three dimensions (an upper bound), eV": {"r²SCAN": 3.04, "PBEsol": 3.12, "RPBE": 2.85, "optB86b-vdW": 3.01}, "agreement": "r²SCAN, PBEsol, RPBE and optB86b-vdW put the migration barrier from 2.49 to 2.75 eV, a spread of 10% of r²SCAN's value."}, "rates": {"about": "Each is log₁₀ of a rate in s⁻¹, as ν exp(−E/kT) with that functional's energy. ν is 5.9 THz, the frequency in a sine-shaped well of the limiting hop's r²SCAN height, length and mass. That leaves out the entropy and the number of equivalent hops, which can add two or more decades, and an error of 0.1 eV is 0.75 decades at 400 °C.", "one pair's passages over the highest saddle": {"100 °C": {"r²SCAN": -21.7, "PBEsol": -24.4, "RPBE": -20.8, "optB86b-vdW": -22.9}, "400 °C": {"r²SCAN": -6.3, "PBEsol": -7.8, "RPBE": -5.8, "optB86b-vdW": -7.0}, "800 °C": {"r²SCAN": 0.8, "PBEsol": -0.1, "RPBE": 1.1, "optB86b-vdW": 0.4}}}, "the lowest form, in r²SCAN": {"form": "The guest is on a site of V, 0.08 Å from its centre. Empty site: V (2.7 Å from the guest).", "guest's nearest atoms' distances, Å": {"N": [2.06, 2.06, 2.12, 2.12, 2.15, 2.15], "V": [2.61, 2.64, 2.64]}, "guest's Bader charge, e": 1.54, "guest's Bader volume, Å³": 8.0, "guest's moment, μB": 0.02, "relaxation volume, Å³": 0.6, "atoms around the guest (x y z from it, Å)": "N 1.29 -0.78 -1.40; N 1.29 -0.78 1.40; N -1.44 -0.74 -1.37; N -1.44 -0.74 1.37; N -0.02 1.68 1.34; N -0.02 1.68 -1.34; V 1.31 -2.26 0.00; V -0.04 0.06 -2.64; V -0.04 0.06 2.64; V -1.41 -2.32 0.00; V -2.79 0.06 0.00; V 1.36 2.46 0.00; V -1.41 2.45 0.00; N -0.04 -3.08 -1.31; N -0.04 -3.08 1.31; N 2.68 1.74 -1.36; N -2.76 1.64 -1.31; N -2.76 1.64 1.31; N 2.68 1.74 1.36"}, "the highest saddle, in r²SCAN": {"on a hop in which": "an atom of V moves 2.66 Å", "that atom's nearest atoms' distances, Å": {"N": [1.85, 1.85, 2.15, 2.15, 2.39, 2.39], "V": [2.23]}, "guest's nearest atoms' distances, Å": {"N": [2.07, 2.07, 2.12, 2.12, 2.15, 2.15], "V": [2.64, 2.64, 2.64]}, "guest's Bader charge, e": 1.53, "guest's Bader volume, Å³": 8.0, "guest's moment, μB": 0.02, "relaxation volume, Å³": 3.3, "atoms around the guest (x y z from it, Å)": "N -0.04 1.51 1.41; N -0.04 1.51 -1.41; N -1.37 -0.86 1.37; N -1.37 -0.86 -1.37; N 1.43 -0.87 -1.34; N 1.43 -0.87 1.34; V 0.02 -0.06 2.64; V 0.02 -0.06 -2.64; V -1.32 2.29 0.00; V -2.72 -0.05 0.00; V -1.33 -2.40 0.00; V 2.81 -0.09 0.00; V 1.40 -2.45 0.00; N -2.70 1.52 1.30; N -2.70 1.52 -1.30; N 2.75 1.42 -1.39; N 2.75 1.42 1.39; N 0.03 -3.20 -1.31; N 0.03 -3.20 1.31"}, "path": {"about": "Energies here are r²SCAN's with the quicker settings, over form A, which is the lowest with the final ones. These hops can be repeated without end, and each round advances the guest by 2.36 Å along [1 -1 0] on average.", "forms": {"A": {"energy, eV": 0.0, "form": "The guest is on a site of V, 0.08 Å from its centre. Empty site: V (2.7 Å from the guest)."}, "B": {"energy, eV": 0.56, "form": "The guest is on a site of V, 0.0 Å from its centre. Empty site: V (4.7 Å from the guest)."}}, "hops": [{"from": "A", "to": "B", "in which": "an atom of V moves 2.66 Å", "top, eV": 2.59}, {"from": "B", "to": "A", "in which": "an atom of V moves 2.66 Å", "top, eV": 2.59}, {"from": "A", "to": "A", "in which": "an atom of V moves 2.69 Å", "top, eV": 2.23}, {"from": "A", "to": "A", "in which": "the guest moves 2.65 Å", "top, eV": 0.96}]}, "notes_on_the_results": {"doubts": ["The final run for another saddle fell 0.08 eV into another electronic or magnetic state, and the atoms weren't relaxed again."]}, "run_times": ["r²SCAN relaxation of the perfect supercell, in our DFT code (128 atoms): 50 s on 16 vCPUs (AMD EPYC).", "r²SCAN single points at the full cutoff, on the fine mesh with a search for lower electronic states, and on the coarse mesh, in our DFT code, 2 runs (127 to 128 atoms): 379 to 614 s each on 32 vCPUs (AMD EPYC).", "single points in PBEsol, RPBE, optB86b-vdW, in our DFT code, 2 runs (127 to 128 atoms): 97 to 128 s each on 8 vCPUs (AMD EPYC).", "relaxations of a reference crystal or molecule in each functional, in our DFT code, 8 runs (1 to 8 atoms): 8 to 79 s each on 8 vCPUs (AMD EPYC).", "a search for forms and paths with the learned potential PET-OMat-S 1.0, which only proposes structures (127 atoms): 298 s on 8 vCPUs (Intel Xeon).", "a stretch of the search for the lowest path, which is many r²SCAN relaxations and elastic bands, in our DFT code (127 atoms): 114 s on one H100.", "r²SCAN single points at the full cutoff, on the fine mesh with a search for lower electronic states, and on the coarse mesh, in our DFT code, 5 runs (127 to 128 atoms): 60 to 157 s each on one H100.", "single points in PBEsol, RPBE, optB86b-vdW, in our DFT code, 2 runs (127 to 128 atoms): 27 to 106 s each on one H100.", "a search for single sites' forms with the learned potential PET-OMat-S 1.0, which only proposes structures, 2 runs (127 to 128 atoms): 71 to 734 s each on 4 vCPUs (AMD EPYC).", "r²SCAN relaxations of one site, in our DFT code, 2 runs (127 to 128 atoms): 66 to 97 s each on 8 vCPUs (AMD EPYC, AMD EPYC 9755)."]}